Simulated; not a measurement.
{"formula": "Cr2Ni9Al", "space_group": "P4/mmm", "property": "optical response and colour of a metal", "method": {"name": "r²SCAN", "program": "dft", "known_error": "In our tests on 21 metals, its reflectance near 633 nm missed the measured one by 4 percentage points in the median, but by 19 to 28 in copper, TiN and AuAl₂, and in an earlier test by 38 in VN."}, "notes": ["The spectrum is that of independent particles, without local fields or spin–orbit coupling. The free electrons' damping isn't calculated, but taken as 0.1 eV. The transitions between bands are smeared by 0.1 eV, and their lifetimes, which would smooth peaks and dips, are left out.", "A reflectance is a flat surface's at normal incidence, and the colour is that of its mirror reflection in daylight. They and ε are means over polarisations. The film is free-standing and has that mean ε, and the sunlight is AM1.5G. The sphere is far smaller than the wavelength, and a value for a range is a mean over photon energy.", "These are the figures of the magnetic order that is given, and can change much with that order. The plasma energy and colour can be far off if the moments are false.", "The lowest plasmon is taken as the first energy at which ε₁ rises through zero with an ε₂ under 2, or under 5 if that zero is sharp. The strongest peak of energy loss can lie far higher. Over 8 eV ε₁ often grazes zero, so the plasmon can be many eV wide, and another zero could have counted. Its energy hasn't been tested against measurement.", "The remaining notes are on the crystal's structure and ground state.", "r²SCAN puts the magnetic metals Cr, Fe and Co too low in energy beside many of their compounds, so one that has been made can seem unstable, most of all where that element is among its competing phases.", "r²SCAN can give a metal moments that are too large, or that the real one lacks, and can choose the wrong order."], "structure": {"cell": {"a": 3.52, "c": 10.617}, "sites": [["Cr", "2g", 0, 0, 0.3329], ["Ni", "1c", 0.5, 0.5, 0], ["Ni", "2e", 0, 0.5, 0.5], ["Ni", "2h", 0.5, 0.5, 0.332], ["Ni", "4i", 0, 0.5, 0.1665], ["Al", "1a", 0, 0, 0]], "relaxed_in": "r²SCAN", "starting_structure": "a calculated one from the Alexandria database"}, "values": {"unscreened_plasma_energy_of_free_electrons_eV": 3.08, "least_unscreened_plasma_energy_over_polarisations_eV": 2.43, "polarisation_of_plasmon_and_onset": "across c", "lowest_plasmon_eV": 12.14, "interband_onset_eV": null, "reflectance_percent": {"450 nm": 64, "550 nm": 68, "633 nm": 69, "650 nm": 69}, "permittivity_at_633_nm": {"ε1": -13, "ε2": 35}, "interband_ε2": {"0.5 eV": 84, "0.75 eV": 59, "1 eV": 48, "1.25 eV": 46, "1.5 eV": 50, "2 eV": 33, "3 eV": 16, "5 eV": 6.1}, "plasmonic_quality_−ε1/ε2_at_633_nm": 0.37, "colour_CIELAB": {"L*": 86, "a*": -1, "b*": 3, "C*": 3}, "sunlight_absorbed_by_an_opaque_piece_percent": 33, "daylight_through_a_10_nm_film_percent": 14, "width_of_hyperbolic_range_eV": 0.0, "absorption_of_a_small_sphere_in_water_um2_per_um3": {"400 to 700 nm": 11, "700 to 1350 nm": 2.9}, "mean_interband_ε2_from_800_to_2500_nm": 55}, "ground_state": {"method": "r²SCAN", "program": "dft", "energy_above_hull_meV_per_atom": 16, "magnetic_order": "ferrimagnetic"}, "notes_on_the_results": {"notes": ["The free electrons' plasma energy is 3.08 eV (3.4 across c and 2.4 along c). The plasmon is given for light polarised across c, where the crystal conducts best. That polarisation's ε₁ first rises through zero at 0.86 eV, but with an ε₂ of 49 that is too damped to count as a plasmon. The lowest zero that is sharp, or has little loss, is the plasmon at 12.14 eV.", "Up to 8 eV, the mean ε₂ of the transitions between bands has a local peak of 7.5 at 5.8 eV. For light polarised across c, the ε₂ of the transitions between bands is already over 1 at 0.3 eV, the lowest energy that is looked at, so no onset is given. A clear window, in which it stays under 1 just above the plasmon, is looked for only where the plasmon lies under 5 eV.", "At 633 nm, depending on the polarisation, it reflects 68% across c and 71% along c, a contrast of 3 points.", "The absorption of a small sphere of it in water has no strong, clear peak between 0.5 and 5 eV, but rises to 83 μm² per μm³ by 5 eV. The sphere's plasmon needs ε₁ near −3.5 and a small ε₂.", "From 0.33 eV to 0.65 eV, ε₁ is negative for one polarisation and positive for another, and that is the widest of several such stretches. But to count as hyperbolic it has to be larger in size than ε₂ in both, and no such range is 0.05 eV wide. Within that stretch it comes nearest at 0.48 eV, where ε is −37 + 89i across c and 16 + 106i along c."]}, "run_times": {"this_property": ["r²SCAN single point with independent-particle optics (12 atoms, 800 k-points, 400-point k-mesh for the optics, 200 bands, k·p interpolation between the k-points, spin-polarised): 83 s on 16 vCPUs (AMD EPYC)."]}}